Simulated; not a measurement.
{"formula": "Ba2HoTaO6", "space_group": "Fm-3m", "property": "electronic permittivity and Born charges", "method": {"name": "HSE06 perturbation theory, with the ions held, on the structure from r²SCAN", "program": "our DFT code", "known_error": "In our tests of HSE06 on 19 crystals without moments, the electronic permittivity was typically 2% from the measured one, and at worst 35% too low, but no tested crystal had 4f in the core."}, "notes": ["The indices and the reflectance, at normal incidence, hold well below the gap and above the vibrations, and the polarisability is by Clausius and Mossotti's relation.", "Tensors have x along a and y in the plane of a and b, and a Born tensor is that of the atom at its site's listed position, with a row for each direction of the field.", "The values leave out spin–orbit coupling.", "The remaining notes are on the crystal's structure and ground state.", "Ho is calculated as trivalent, with its 4f electrons held in the core, so their moment and levels are left out. Its PAW file is pslibrary's, regenerated with an added f projector that was set by agreement with VASP.", "The gap in r²SCAN is usually too narrow, but the 4f levels that are left out, above all Pr's and Tb's, can really lie inside a wide gap, and make the real one narrower still.", "With spin–orbit coupling a gap in r²SCAN is usually too narrow, so it needn't be nearer the real one than the gap without.", "The ground state's values with spin–orbit coupling are our DFT code's without it, plus the changes that VASP finds in r²SCAN, since our DFT code can't add it with our PAW files that hold 4f electrons in the core."], "caution": "Some of these results are doubtful; see the notes after them.", "structure": {"cell": {"a": 8.438}, "sites": [["Ba", "8c", 0.25, 0.25, 0.25], ["Ho", "4a", 0, 0, 0], ["Ta", "4b", 0.5, 0.5, 0.5], ["O", "24e", 0.2637, 0, 0]], "relaxed_in": "r²SCAN", "starting_structure": "a calculated one from the Materials Project"}, "values": {"electronic_permittivity": 4.07, "refractive_index": 2.02, "principal_refractive_indices": [2.017, 2.017, 2.017], "birefringence": 0.0, "reflectance_below_the_gap": 0.114, "electronic_polarisability_Å3_per_formula_unit": 18.1, "electronic_permittivity_tensor": [[4.07, 0, 0], [0, 4.07, 0], [0, 0, 4.07]], "born_charges_e": [{"site": "Ba", "mean": 2.74}, {"site": "Ho", "mean": 4.6}, {"site": "Ta", "mean": 6.57}, {"site": "O", "mean": -2.77, "tensor": [[-4.46, 0, 0], [0, -1.93, 0], [0, 0, -1.93]]}]}, "ground_state": {"method": "r²SCAN", "program": "our DFT code", "energy_above_hull_meV_per_atom": 0, "magnetic_order_without_4f_moments": "none"}, "notes_on_the_results": {"notes": ["The structure's stability wasn't tested in HSE06. In r²SCAN a vibration at Γ is imaginary, at 63i cm⁻¹.", "The remaining notes are on the crystal's structure and ground state.", "The ground state's band edges weren't searched for again with spin–orbit coupling, so its gap with that may be too wide."]}, "run_times": {"this_property": ["Our DFT code, HSE06 single point (10 atoms, 16 k-points): 14 s on 16 vCPUs (Intel Xeon).", "Our DFT code, HSE06 DFPT permittivity and Born charges with their ground state (10 atoms, 16 k-points, 32-point k-mesh for the field's response in a reduced basis, 384-point k-mesh for the sum of the electric susceptibility, 2×2×2 k-mesh for the exact exchange in that response): 6.7 min on 16 vCPUs (Intel Xeon).", "Together these used 1.9 vCPU-hours."]}}